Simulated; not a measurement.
{"formula": "LiRuO2", "space_group": "Pnnm", "property": "surface energy and work function", "of": {"face": "(0 1 0)", "termination": "half a plane of O, with LiRu at 1.28 Å beneath it as cut"}, "method": {"name": "r²SCAN on a slab", "program": "dft", "known_error": "In our r²SCAN tests on four faces of Fe and Ni, work functions were 0.25 to 1.0 eV too low, and Fe's mean surface energy matched measurement; other magnets' are untested."}, "notes": ["The slab was started in the crystal's magnetic order, and no other was tried at the face.", "The surface stress is rough: in our test on one face of a metal, it went from 0.8 to 1.9 N/m with the mesh and the thickness.", "The cut leaves half of one plane on each side, and a face that ends in a whole plane can have very different values.", "The cut breaks 29.3 Li–O (2.05 Å) and 14.6 Ru–O (2.07 Å) bonds per nm², for the two new faces together.", "The slab is bare and stoichiometric. A learned potential (PET-OMat) chose its cut and starting positions, from which r²SCAN relaxed it. A reconstruction may have been missed, and no other thickness was tried.", "The remaining notes are on the crystal's structure and ground state.", "Without a U, r²SCAN can turn an insulating oxide or halide with moments into a metal.", "r²SCAN can give a metal moments that are too large, or that the real one lacks, and can choose the wrong order."], "caution": "The crystal's structure or ground state is in some doubt; see the notes after the results.", "structure": {"cell": {"a": 4.978, "b": 5.083, "c": 2.743}, "sites": [["Li", "2a", 0, 0, 0], ["Ru", "2c", 0, 0.5, 0], ["O", "4g", 0.3297, 0.2516, 0]], "relaxed_in": "r²SCAN", "starting_structure": "a calculated one from the Materials Project", "slab": {"atoms": 48, "thickness_A": 15.2, "surface_cell": {"a": 4.98, "b": 5.49, "gamma": 90.0}}}, "values": {"surface_energy_J_per_m2": 1.85, "work_function_eV": 6.12, "tensile_surface_stress_averaged_over_directions_N_per_m": -2.3, "outer_atoms_move_out_from_slab_middle_A": {"O": {"least": -0.21, "greatest": 0.06}}}, "ground_state": {"method": "r²SCAN", "program": "dft", "energy_above_hull_meV_per_atom": 93, "magnetic_order": "ferromagnetic", "kind_of_order_is_decided_in_this_method": false}, "notes_on_the_results": {"notes": ["Relaxing doubles the face's cell.", "The remaining notes are on the crystal's structure and ground state.", "The magnetic order is undecided, since the lowest states are too close to rank with confidence."]}, "run_times": {"this_property": ["The learned potential PET-OMat, first guess at the structure, which DFT may not use (8 atoms): 9 s on 4 vCPUs (Intel Xeon).", "The learned potential PET-OMat, screening and relaxations of candidate slabs, 4 runs (at most 96 atoms): from 43 s (1 face) to 6.5 min (13 faces) on 16 vCPUs, summing to 9.1 min.", "r²SCAN relaxation in a fixed cell, 4 runs (spin-polarised, cell with vacuum): from 2.0 min (48 atoms, 56 k-points, 9 steps) to 21 min (64 atoms, 32 k-points, 27 steps) on 16 vCPUs, summing to 35 min.", "r²SCAN single point, 7 runs (spin-polarised): from 56 s (16 atoms, 1,430 k-points) to 7.4 min (48 atoms, 110 k-points, cell with vacuum) on 16 vCPUs, summing to 22 min.", "Together these used 18 vCPU-hours.", "These runs were for 4 cuts of its faces together."]}}